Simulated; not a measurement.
{"formula": "Ag2Zn3Al4", "space_group": "P3m1", "property": "optical response and colour of a metal", "method": {"name": "r²SCAN", "program": "dft", "known_error": "In our tests on 21 metals, its reflectance near 633 nm missed the measured one by 4 percentage points in the median, but by 19 to 28 in copper, TiN and AuAl₂, and in an earlier test by 38 in VN."}, "notes": ["The spectrum is that of independent particles, without local fields or spin–orbit coupling. The free electrons' damping isn't calculated, but taken as 0.1 eV. The transitions between bands are smeared by 0.1 eV, and their lifetimes, which would smooth peaks and dips, are left out.", "A reflectance is a flat surface's at normal incidence, and the colour is that of its mirror reflection in daylight. They and ε are means over polarisations. The film is free-standing and has that mean ε, and the sunlight is AM1.5G. The sphere is far smaller than the wavelength, and a value for a range is a mean over photon energy.", "r²SCAN puts the filled d bands of Ag too high, so any transitions from them begin too low, in a true metal by some tenths of an eV.", "The lowest plasmon is taken as the first energy at which ε₁ rises through zero with an ε₂ under 2, or under 5 if that zero is sharp. The strongest peak of energy loss can lie far higher. Over 8 eV ε₁ often grazes zero, so the plasmon can be many eV wide, and another zero could have counted. Its energy hasn't been tested against measurement."], "values": {"unscreened_plasma_energy_of_free_electrons_eV": 6.95, "least_unscreened_plasma_energy_over_polarisations_eV": 6.41, "polarisation_of_plasmon_and_onset": "across c", "lowest_plasmon_eV": 12.84, "interband_onset_eV": null, "reflectance_percent": {"450 nm": 91, "550 nm": 91, "633 nm": 90, "650 nm": 90}, "permittivity_at_633_nm": {"ε1": -49, "ε2": 20}, "interband_ε2": {"0.5 eV": 262, "0.75 eV": 193, "1 eV": 108, "1.25 eV": 79, "1.5 eV": 47, "2 eV": 18, "3 eV": 5.2, "5 eV": 2.0}, "plasmonic_quality_−ε1/ε2_at_633_nm": 2.4, "colour_CIELAB": {"L*": 96, "a*": 0, "b*": 0, "C*": 0}, "sunlight_absorbed_by_an_opaque_piece_percent": 11, "daylight_through_a_10_nm_film_percent": 12, "width_of_hyperbolic_range_eV": 0.0, "absorption_of_a_small_sphere_in_water_um2_per_um3": {"400 to 700 nm": 3.3, "700 to 1350 nm": 0.9}, "mean_interband_ε2_from_800_to_2500_nm": 134}, "structure": {"cell": {"a": 2.848, "c": 20.486}, "sites": [["Ag", "1a", 0, 0, 0], ["Ag", "1a", 0, 0, 0.2165], ["Zn", "1a", 0, 0, 0.4329], ["Zn", "1b", "1/3", "2/3", 0.1074], ["Zn", "1b", "1/3", "2/3", 0.7642], ["Al", "1a", 0, 0, 0.6555], ["Al", "1a", 0, 0, 0.8712], ["Al", "1b", "1/3", "2/3", 0.3267], ["Al", "1b", "1/3", "2/3", 0.5423]], "relaxed_in": "r²SCAN", "starting_structure": "a calculated one from the Alexandria database"}, "ground_state": {"method": "r²SCAN", "program": "dft", "energy_above_hull_meV_per_atom": 92, "magnetic_order": "none"}, "notes_on_the_results": {"notes": ["The free electrons' plasma energy is 6.95 eV (7.2 across c and 6.4 along c). The plasmon is given for light polarised across c, where the crystal conducts best. With the transitions between bands, the lowest plasmon lies at 12.84 eV, where that polarisation's ε₁ rises through zero and ε₂, with the free electrons' part, is 0.67.", "For light polarised across c, the ε₂ of the transitions between bands is already over 1 at 0.3 eV, the lowest energy that is looked at, so no onset is given. A clear window, in which it stays under 1 just above the plasmon, is looked for only where the plasmon lies under 5 eV.", "The absorption of a small sphere of it in water has no strong, clear peak between 0.5 and 5 eV, but rises to 115 μm² per μm³ by 5 eV. The sphere's plasmon needs ε₁ near −3.5 and a small ε₂."]}, "run_times": {"this_property": ["r²SCAN single point with independent-particle optics (9 atoms, 450 k-points, 89 bands, k·p interpolation between the k-points): 2.3 min on 4 vCPUs (Intel Xeon)."]}}